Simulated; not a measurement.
{"formula": "MoMnIr6", "space_group": "P4/mmm", "property": "magnetic ground state among collinear orders", "method": {"name": "r²SCAN", "program": "dft", "known_error": "On metals of V to Ni other than oxides and halides in our tests, it told rightly whether a magnet has a net moment or is an antiferromagnet in 82 of 96, made strong magnets' net moments 14% too large on average, and gave moments to 13 of 22 that have no magnetic order. Its competing phases and elements may have used any of our builds. Put on one zero, their energies agreed within 0.13 meV per atom in nine of ten, but about one magnetic run in fifty ended in another state."}, "notes": ["The moments are spins alone, and a site's is that within a sphere whose radius is about 0.4 of its atom's shortest bond.", "A label such as Ir1 counts that element's sites, in the structure's order.", "The values with spin–orbit coupling rest on a further run, with no atom moved and the spins started along c. All the others leave it out.", "The polarisation is averaged over about 0.1 eV.", "Moments that are too large can reverse the polarisation's sign, as they do in iron.", "In our tests r²SCAN made most magnetic metals' net moments too large, a few by over half. A weak moment can be several times too large, and even a large one may not be real."], "caution": "Some of these results are doubtful; see the notes after them.", "structure": {"cell": {"a": 5.439, "c": 3.845}, "sites": [["Mo", "1a", 0, 0, 0], ["Mn", "1c", 0.5, 0.5, 0], ["Ir", "2f", 0, 0.5, 0], ["Ir", "4k", 0.2479, 0.2479, 0.5]], "relaxed_in": "r²SCAN", "starting_structure": "a calculated one from the Alexandria database"}, "values": {"magnetic_order": "ferromagnetic", "kind_of_order_is_decided_in_this_method": true, "net_moment_μB_per_formula_unit": 3.6, "magnetisation_T": 0.37, "site_moments_μB": {"Mo": 0.18, "Mn": 3.7, "Ir1": -0.08}, "spin_polarisation_at_fermi_level_percent": 33, "with_spin_orbit": {"sizes_of_spin_moments_μB": {"Mo": 0.19, "Mn": 3.7}, "net_spin_moment_μB_per_formula_unit": 3.68}, "without_it_on_the_same_k_points": {"sizes_of_spin_moments_μB": {"Mo": 0.2, "Mn": 3.73}, "net_spin_moment_μB_per_formula_unit": 3.75}, "list_of_orders": [{"order": "parallel spins", "energy_meV_per_magnetic_atom": 0}, {"order": "spins opposed in none of the Mn–Mn pairs at 3.85 Å and 1/4 at 5.44 Å", "energy_meV_per_magnetic_atom": 12.3}, {"order": "spins opposed in none of the Mn–Mn pairs at 3.85 Å and half at 5.44 Å", "energy_meV_per_magnetic_atom": 25}, {"order": "spins opposed in all of the Mn–Mn pairs at 3.85 Å and half at 5.44 Å", "energy_meV_per_magnetic_atom": 31}]}, "ground_state": {"method": "r²SCAN", "program": "dft", "energy_above_hull_meV_per_atom": 0}, "notes_on_the_results": {"notes": ["By their coarse meshes of k-points, the list's energies can be several meV off.", "This is the lowest state found from seven collinear starts. The list's distances and energies, per Mn, are from rougher runs with fewer k-points, on the structure relaxed from parallel spins. With the two compared states relaxed and with the full k-points, the best other state of short period (spins opposed in none of the pairs at 3.85 Å and half at 5.44 Å) lies 19.0 meV per Mn higher. An order that turns over less often, as with two layers up and two down, or unevenly, as with one spin in four, lies closer to parallel spins, at +7.4 meV per Mn with the full k-points, but isn't counted as the best other state. The list leaves out further states, from +58 up."]}}